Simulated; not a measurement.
{"formula": "NiHfTe2", "space_group": "Cmce", "property": "electric field gradients and quadrupole couplings", "method": {"name": "r²SCAN+rVV10", "program": "our DFT code", "known_error": "In our tests on 74 crystals, 83 quadrupole couplings of various elements lay typically 10% from the measured ones, and within 25% four times in five, though small ones can be far off."}, "notes": ["The gradients are for atoms at rest. Vzz is the tensor's principal value of largest size. A coupling is the size of eQVzz/h, for the isotope's tabulated quadrupole moment Q (Stone, IAEA, INDC(NDS)-0833, 2021). A site's number counts its element's sites in the structure's order.", "Spin–orbit coupling is left out, which can move the gradients at and beside Hf and Te. In our tests it moved some heavy elements' by next to nothing, and Bi's in Bi₂Se₃ by over half.", "The gradient at Ni is less sure than the known error says. In our repeats of gradients over 0.3 × 10²¹ V/m² that passed our other checks, our DFT code's and VASP's sizes differed by over a quarter at 17 of 48 sites of Ni and 12 of 44 of Ir, against 4% of all others."], "caution": "Some of these results are doubtful; see the notes after them.", "values": {"sites": {"Ni": {"Vzz_1e21_V_per_m2": -0.67, "asymmetry": 0.16, "isotope": "61Ni", "quadrupole_coupling_size_MHz": 2.61, "highest_NQR_line_MHz": 1.31}, "Hf": {"Vzz_1e21_V_per_m2": 20.8, "asymmetry": 0.35, "Vzz_axis": "at 88° to its shortest bond (to Ni)", "isotope": "177Hf", "quadrupole_coupling_size_MHz": 1693, "highest_NQR_line_MHz": 358}, "Te1": {"Vzz_1e21_V_per_m2": 18.5, "asymmetry": 0.64}, "Te2": {"Vzz_1e21_V_per_m2": 17.8, "asymmetry": 0.63}}}, "structure": {"cell": {"a": 7.971, "b": 14.758, "c": 6.625}, "sites": [["Ni", "8f", 0, 0.059, 0.1439], ["Hf", "8d", 0.2894, 0, 0], ["Te", "8e", 0.25, 0.1586, 0.25], ["Te", "8f", 0, 0.1089, 0.7613]], "relaxed_in": "r²SCAN+rVV10", "starting_structure": "a calculated one from the Open Quantum Materials Database"}, "ground_state": {"method": "r²SCAN+rVV10", "program": "our DFT code", "energy_above_hull_meV_per_atom": 77, "magnetic_order": "none"}, "notes_on_the_results": {"notes": ["At Ni, Te1 and Te2, a coarser mesh of k-points may change the gradient by up to a quarter, or by 0.04 × 10²¹ V/m² where it is small.", "The remaining notes are on the crystal's structure and ground state.", "The crystal lies 77 meV per atom above another structure of this formula, one from our own calculations in space group P3m1."]}, "run_times": {"this_property": ["Our DFT code, r²SCAN+rVV10 single point with electric field gradients, 2 runs (16 atoms): 25 s (504 k-points) and 54 s (240 k-points) on 16 vCPUs."]}}